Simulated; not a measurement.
{"material": "amorphous SiO₂/largely crystalline HfO₂ with an oxide layer of 75% Th and 25% Ge", "family": "dipole layers between amorphous silica and largely crystalline hafnia", "design": {"dopant": "Ge", "codopant": "Th", "share": 75}, "added_cations_1e14_per_cm2": {"Ge": 1.81, "Th": 5.44}, "method": "Learned potentials made this structure. NEP89 quenched the two films, and PET-MAD relaxed them, and then, with every mass set to 25 u, melted the middle of the stack at 5000 K, held it at 3200 K for 4.5 ps, cooled it to 1400 K in 9 ps and then to 100 K, and relaxed it. r²SCAN at 500 eV (PAW, Γ point, dipole correction) then relaxed it for up to 12 steps, towards 0.12 eV/Å. Atoms tagged 0 stayed where the potentials put them, and those tagged 2 moved as one body. The undoped stacks' and crystalline oxides' values were calculated beforehand in the DFT code, with the same PAW files. A threshold shift is the vacuum step of a blank, which is the same stack with a layer of HfO₂, less this stack's.", "check_against_measurements": "This method missed its check: for six elements, differences between mean shifts were 0.32 V off, where 0.25 was allowed and predicting no change gives 0.44. That supports a large change's direction, and not its size. The other quantities are unchecked. No measured shift was compared for Ge. No measured shift was compared for Th.", "limits": "There is no silicon channel, gate metal or fixed charge, and the layer was put at the interface by hand. The potentials have no explicit long-range electrostatics. PET-MAD's energies favour large dipoles more than r²SCAN's do, so it probably exaggerates differences between layers. The slab's free faces can set its gap. The melt's height is fixed by an assumed volume for each oxide, which the added thickness mostly repeats.", "note": "This is one small glass. Its step scatters from glass to glass by 0.6 to 1.2 V, depending on the layer, so only the mean of many is a prediction. A state's shares are as the DFT code divides it among the atoms, and another division would give other shares.", "zero_of_the_shifts": "The blank only adds HfO₂ to HfO₂, which should shift nothing, yet its vacuum step lies 0.26 ± 0.05 V from that of the stack with no layer, for an unknown cause. So the zero of these shifts is unsure by about that much, and those from the blank were mostly more negative than the measured ones.", "threshold_shift_of_all_cells_V": {"mean": -0.305, "standard_error": 0.062, "cells": 126, "mean_from_the_stack_with_no_layer": -0.036}, "r2SCAN": {"vacuum_step_hafnia_less_silica_eV": -0.744, "slab_gap_eV": 3.873, "highest_filled_state_shares": {"Si": 0.0, "O": 0.95, "Hf": 0.05, "Th": 0.0, "Ge": 0.0}, "lowest_empty_state_shares": {"Si": 0.03, "O": 0.52, "Hf": 0.1, "Th": 0.2, "Ge": 0.16}, "threshold_shift_V": -0.504, "largest_force_left_eV_per_angstrom": 0.63, "dopants": {"Ge": {"effective_coordination_number": 4.45, "oxygen_bond_angstrom": 1.794, "share_of_its_oxygens_on_Si": 0.22, "share_of_its_oxygens_on_Hf": 0.56}, "Th": {"effective_coordination_number": 5.56, "oxygen_bond_angstrom": 2.332, "share_of_its_oxygens_on_Si": 0.42, "share_of_its_oxygens_on_Hf": 0.54}}, "Si_O_Si_bridges": 41, "oxygens_on_one_Si": 14, "O_O_bonds": 0}, "structure_from_the_learned_potentials": {"cell_angstrom": [10.5, 10.5, 29.0], "elements": "Si O O O O O O Si O Si O O Si O Si Si O O O O O O O Si O Si Si Si O Si O O Si O Si O O O Si Si O O O O O O Si Si O O O O O O Si Si O O O O O Si Si O O O O Si O Si O Si Hf O O Hf O O Hf Hf Hf O O Hf O O Hf O O O O O O Hf Hf O O Hf O O O O O O O O Hf O O Hf O O Hf Hf O O Hf O O O O O O Hf O Hf O O O Hf O O O Hf Hf Hf Hf O O O O O Hf Hf O O O O O O O O O Th Ge Th O Th Ge O O O Th O Th O Th O", "tags": "111010101010111010011001010101100011111010010110000111001101001101000001211112221112221121212212111211121112221221221211222121111212212121212222111111111111111111111111", "positions_angstrom": [[8.2, 3.994, 11.536], [1.713, 2.86, 11.557], [10.067, 3.79, 20.102], [4.388, 4.452, 5.933], [2.411, 7.163, 11.221], [7.135, 4.186, 5.866], [4.084, 2.039, 12.187], [8.097, 5.47, 6.241], [7.449, 2.814, 12.317], [2.338, 1.19, 5.677], [6.536, 1.202, 9.686], [5.652, 2.505, 7.31], [4.717, 7.627, 9.388], [7.474, 6.637, 9.634], [2.771, 5.749, 10.45], [0.326, 8.301, 8.302], [6.222, 8.042, 13.336], [5.387, 7.601, 7.911], [7.51, 8.94, 6.844], [6.022, 10.149, 11.77], [1.445, 5.504, 13.776], [2.685, 3.723, 7.645], [7.8, 0.941, 7.435], [0.703, 3.572, 10.473], [9.202, 10.196, 5.289], [7.167, 0.059, 10.662], [0.176, 9.542, 5.62], [1.576, 9.01, 16.44], [9.549, 5.746, 5.54], [3.312, 2.919, 11.115], [1.341, 5.044, 10.107], [5.148, 8.707, 5.649], [6.307, 1.23, 8.082], [0.181, 9.492, 7.234], [2.428, 8.657, 10.497], [3.436, 6.924, 14.622], [9.681, 8.139, 9.426], [3.716, 6.342, 9.262], [7.345, 5.193, 8.942], [5.132, 10.328, 5.905], [9.763, 3.73, 11.144], [1.743, 5.409, 5.705], [5.978, 4.854, 8.147], [1.994, 9.338, 17.998], [0.517, 6.892, 7.512], [3.358, 2.202, 9.609], [1.856, 6.975, 14.391], [0.481, 6.482, 5.938], [0.49, 7.967, 5.152], [2.345, 2.781, 5.22], [3.814, 0.568, 5.36], [5.501, 7.565, 10.868], [3.893, 8.987, 9.833], [3.663, 4.528, 11.1], [2.765, 4.144, 6.075], [6.256, 7.944, 6.58], [7.483, 4.094, 10.086], [3.978, 8.984, 12.799], [8.501, 5.274, 7.817], [5.037, 7.833, 17.381], [6.557, 0.323, 5.242], [7.849, 10.387, 6.173], [5.375, 8.652, 12.09], [1.737, 9.795, 11.414], [1.267, 0.123, 5.048], [0.822, 2.638, 9.141], [5.297, 0.058, 7.531], [2.272, 2.344, 8.39], [1.971, 1.234, 7.261], [5.749, 4.013, 6.756], [7.004, 6.656, 5.961], [8.274, 7.904, 10.175], [9.995, 2.232, 23.517], [1.973, 0.529, 20.272], [7.322, 3.8, 20.299], [0.696, 5.588, 19.872], [1.293, 7.392, 16.011], [3.597, 3.981, 23.944], [2.154, 7.479, 22.422], [4.745, 5.729, 23.51], [0.492, 2.041, 19.653], [9.485, 6.024, 14.684], [9.696, 2.395, 17.965], [9.993, 5.731, 23.526], [5.995, 5.73, 21.925], [6.037, 0.479, 23.891], [8.578, 3.919, 18.665], [4.433, 9.764, 19.548], [8.845, 7.482, 23.952], [1.61, 5.46, 18.091], [8.848, 0.488, 23.952], [7.229, 0.58, 20.171], [8.846, 3.98, 23.947], [4.744, 9.227, 23.516], [8.276, 9.465, 19.334], [0.744, 9.224, 21.94], [8.425, 0.38, 11.647], [4.446, 2.062, 15.757], [4.234, 2.399, 19.312], [0.788, 3.983, 23.89], [7.119, 7.918, 19.999], [8.609, 8.795, 14.35], [4.487, 5.498, 19.065], [3.272, 9.228, 22.128], [8.732, 0.702, 15.277], [2.596, 1.969, 15.073], [3.215, 4.203, 18.489], [8.524, 2.232, 22.128], [0.788, 0.481, 23.89], [7.41, 7.481, 22.419], [2.767, 9.517, 15.474], [3.597, 7.479, 23.943], [9.996, 9.231, 23.527], [6.175, 2.254, 19.78], [8.523, 9.233, 22.141], [3.269, 5.73, 22.127], [3.373, 0.628, 18.688], [0.751, 2.23, 21.935], [4.366, 3.909, 16.719], [9.845, 8.183, 19.52], [0.743, 5.734, 21.938], [3.276, 2.228, 22.134], [6.038, 3.986, 23.891], [10.092, 6.086, 16.824], [3.597, 0.477, 23.946], [0.945, 9.17, 19.848], [6.267, 2.97, 15.087], [1.956, 7.402, 20.279], [0.22, 9.918, 16.254], [7.411, 0.482, 22.424], [6.735, 3.104, 17.975], [8.522, 5.732, 22.137], [6.037, 7.476, 23.886], [6.373, 4.496, 16.325], [7.408, 3.983, 22.418], [7.839, 6.815, 13.703], [4.744, 2.23, 23.523], [0.651, 0.551, 13.735], [5.998, 2.236, 21.94], [1.833, 2.074, 18.051], [0.787, 7.482, 23.9], [5.998, 9.226, 21.933], [2.159, 3.979, 22.418], [2.16, 0.478, 22.419], [7.434, 9.241, 9.777], [1.109, 8.132, 13.565], [7.895, 9.84, 17.433], [9.2, 7.784, 16.709], [9.939, 3.058, 13.947], [8.586, 7.863, 11.776], [8.299, 4.836, 16.822], [1.631, 8.602, 9.118], [2.076, 4.023, 20.235], [10.166, 9.482, 12.592], [8.936, 9.428, 16.047], [7.203, 1.274, 13.721], [0.454, 4.289, 16.014], [4.871, 8.367, 15.364], [0.021, 4.628, 14.311], [6.523, 6.157, 15.141], [9.537, 5.757, 18.725], [5.114, 0.57, 14.449], [4.938, 7.645, 19.627], [4.541, 0.718, 17.1], [2.877, 0.425, 13.267], [10.0, 0.247, 19.663], [0.301, 1.91, 15.856], [8.028, 5.314, 12.446]]}, "structure_after_r2SCAN": {"cell_angstrom": [10.5, 10.5, 29.0], "elements": "Si O O O O O O Si O Si O O Si O Si Si O O O O O O O Si O Si Si Si O Si O O Si O Si O O O Si Si O O O O O O Si Si O O O O O O Si Si O O O O O Si Si O O O O Si O Si O Si Hf O O Hf O O Hf Hf Hf O O Hf O O Hf O O O O O O Hf Hf O O Hf O O O O O O O O Hf O O Hf O O Hf Hf O O Hf O O O O O O Hf O Hf O O O Hf O O O Hf Hf Hf Hf O O O O O Hf Hf O O O O O O O O O Th Ge Th O Th Ge O O O Th O Th O Th O", "tags": "111010101010111010011001010101100011111010010110000111001101001101000001211112221112221121212212111211121112221221221211222121111212212121212222111111111111111111111111", "positions_angstrom": [[8.173, 3.861, 11.411], [1.71, 2.822, 11.538], [10.195, 3.326, 20.064], [4.388, 4.452, 5.933], [2.377, 7.081, 11.18], [7.135, 4.186, 5.866], [4.094, 2.007, 12.142], [8.097, 5.47, 6.241], [7.286, 2.748, 12.137], [2.338, 1.19, 5.677], [6.517, 1.116, 9.696], [5.652, 2.505, 7.31], [4.672, 7.552, 9.363], [7.493, 6.575, 9.692], [2.725, 5.685, 10.384], [0.326, 8.301, 8.302], [6.251, 7.825, 13.291], [5.387, 7.601, 7.911], [7.51, 8.94, 6.844], [5.879, 9.985, 11.716], [1.208, 5.101, 13.665], [2.685, 3.723, 7.645], [7.8, 0.941, 7.435], [0.684, 3.502, 10.463], [9.202, 10.196, 5.289], [7.09, -0.021, 10.73], [0.176, 9.542, 5.62], [1.646, 8.55, 16.395], [9.549, 5.746, 5.54], [3.302, 2.885, 11.095], [1.279, 4.989, 10.088], [5.148, 8.707, 5.649], [6.307, 1.23, 8.082], [0.181, 9.492, 7.234], [2.415, 8.594, 10.516], [3.299, 6.41, 14.41], [9.659, 8.103, 9.378], [3.637, 6.297, 9.175], [7.352, 5.178, 8.928], [5.132, 10.328, 5.905], [9.748, 3.534, 11.154], [1.743, 5.409, 5.705], [5.978, 4.854, 8.147], [2.038, 8.86, 17.956], [0.517, 6.892, 7.512], [3.36, 2.176, 9.589], [1.706, 6.547, 14.277], [0.481, 6.482, 5.938], [0.49, 7.967, 5.152], [2.345, 2.781, 5.22], [3.814, 0.568, 5.36], [5.438, 7.397, 10.84], [3.874, 8.914, 9.844], [3.637, 4.494, 11.047], [2.765, 4.144, 6.075], [6.256, 7.944, 6.58], [7.549, 3.972, 9.934], [4.002, 8.701, 12.887], [8.501, 5.274, 7.817], [5.302, 6.576, 17.237], [6.557, 0.323, 5.242], [7.849, 10.387, 6.173], [5.371, 8.469, 12.079], [1.788, 9.689, 11.521], [1.267, 0.123, 5.048], [0.814, 2.594, 9.119], [5.297, 0.058, 7.531], [2.272, 2.344, 8.39], [1.971, 1.234, 7.261], [5.749, 4.013, 6.756], [7.004, 6.656, 5.961], [8.304, 7.857, 10.195], [10.134, 1.779, 23.5], [2.16, 0.037, 20.233], [7.503, 3.371, 20.289], [0.908, 5.082, 19.831], [1.251, 6.953, 15.949], [3.736, 3.528, 23.926], [2.294, 7.027, 22.404], [4.885, 5.276, 23.492], [0.646, 1.586, 19.667], [9.321, 5.646, 14.699], [9.846, 1.964, 17.93], [10.132, 5.278, 23.508], [6.134, 5.277, 21.908], [6.176, 0.026, 23.874], [8.698, 3.485, 18.63], [4.481, 8.92, 19.252], [8.985, 7.03, 23.935], [1.959, 4.934, 18.164], [8.988, 0.035, 23.934], [7.343, 0.146, 20.166], [8.986, 3.527, 23.93], [4.883, 8.774, 23.498], [8.408, 9.053, 19.333], [0.884, 8.772, 21.923], [8.331, 0.264, 11.766], [4.708, 1.756, 15.866], [4.382, 1.733, 19.338], [0.927, 3.53, 23.873], [7.293, 7.438, 19.977], [8.678, 8.497, 14.352], [4.757, 4.714, 19.285], [3.412, 8.775, 22.11], [8.944, 0.373, 15.28], [2.852, 1.628, 15.183], [3.383, 3.575, 18.579], [8.664, 1.78, 22.111], [0.928, 0.028, 23.873], [7.55, 7.029, 22.401], [2.917, 8.972, 15.504], [3.736, 7.026, 23.925], [10.135, 8.778, 23.51], [6.327, 1.828, 19.759], [8.663, 8.781, 22.124], [3.408, 5.277, 22.109], [3.54, -0.002, 18.606], [0.891, 1.777, 21.917], [4.393, 3.561, 16.787], [9.984, 7.791, 19.333], [0.882, 5.281, 21.921], [3.415, 1.776, 22.116], [6.177, 3.533, 23.873], [9.963, 5.804, 16.784], [3.737, 0.025, 23.929], [1.076, 8.701, 19.834], [6.407, 2.949, 15.233], [2.059, 6.927, 20.264], [0.324, 9.495, 16.199], [7.55, 0.03, 22.406], [6.828, 2.692, 17.978], [8.662, 5.28, 22.12], [6.176, 7.023, 23.869], [6.265, 4.496, 16.486], [7.547, 3.53, 22.401], [7.897, 6.631, 13.596], [4.883, 1.777, 23.505], [0.932, 0.383, 13.843], [6.137, 1.783, 21.922], [1.988, 1.56, 18.017], [0.926, 7.029, 23.882], [6.137, 8.773, 21.916], [2.298, 3.526, 22.4], [2.3, 0.026, 22.402], [7.428, 9.174, 9.84], [0.955, 7.75, 13.525], [8.028, 9.596, 17.475], [9.076, 7.47, 16.678], [9.602, 2.692, 14.03], [8.679, 7.786, 11.78], [8.203, 4.663, 16.967], [1.595, 8.644, 9.152], [2.181, 3.443, 20.272], [10.21, 9.419, 12.745], [8.994, 9.152, 16.043], [7.493, 1.485, 13.854], [0.366, 3.953, 15.987], [4.877, 7.596, 15.28], [-0.18, 4.241, 14.309], [6.492, 5.898, 14.966], [9.768, 5.3, 18.698], [5.354, 0.605, 14.333], [5.176, 6.868, 19.599], [4.735, 0.242, 17.058], [3.165, 0.302, 13.27], [10.128, -0.182, 19.729], [0.529, 1.546, 15.938], [8.081, 5.204, 12.283]]}, "run_times": ["melt and quench of 2 cells with the learned potential PET-MAD, 64 runs (168 atoms): 3,576 to 6,918 s each on 4 vCPUs (AMD EPYC, Intel Xeon).", "r²SCAN relaxation, 127 runs (168 atoms): 183 to 1,219 s each on 16 vCPUs (AMD EPYC, Intel Xeon).", "HSE06 single point, 4 runs (168 atoms): 518 to 1,259 s each on 16 vCPUs (AMD EPYC, Intel Xeon)."]}